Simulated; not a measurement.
{"formula": "SrCeAgSe3", "space_group": "Cmcm", "property": "refractive index and optical absorption", "method": {"name": "r²SCAN+rVV10 by independent particles, moved to HSE06's gap, without excitons, local fields, phonons or spin–orbit coupling", "program": "dft", "known_error": "We have no test on magnets, and in our tests on 54 other crystals with direct gaps over 1.2 eV, it missed the refractive index measured below the gap by 3% on average."}, "notes": ["Spin–orbit coupling, which is left out, splits a partly filled f shell, and may change the gap and this spectrum markedly.", "The onsets share the error of HSE06's gap. We have no test on such magnets, and in our tests on 44 magnetic insulators of 3d metals HSE06 missed the measured gap by 0.7 eV on average.", "The remaining notes are on the crystal's structure and ground state.", "r²SCAN leaves the 4f electron of trivalent Ce at the Fermi level, which can make an insulator a metal. A partly filled 4f shell has several states in r²SCAN, and a calculation can end in one that is up to 0.1 eV per atom above the lowest.", "r²SCAN+rVV10 can choose the wrong magnetic order, or give one to a crystal that really has none."], "caution": "Some of these results are doubtful; see the notes after them.", "structure": {"cell": {"a": 4.258, "b": 13.767, "c": 10.965}, "sites": [["Ag", "4c", 0, 0.4752, 0.25], ["Sr", "4c", 0, 0.7541, 0.25], ["Ce", "4a", 0, 0, 0], ["Se", "4c", 0, 0.0906, 0.25], ["Se", "8f", 0, 0.3558, 0.0643]], "relaxed_in": "r²SCAN+rVV10", "starting_structure": "a calculated one from the Open Quantum Materials Database"}, "values": {"refractive_index_at_long_wavelengths": 2.38, "electronic_permittivity": 5.66, "refractive_index_at_589_nm": 2.49, "refractive_index_at_589_nm_by_polarisation": {"along a": 2.51, "along b": 2.47, "along c": 2.48}, "birefringence_at_long_wavelengths": 0.038, "birefringence_at_589_nm": 0.043, "abbe_number": null, "onset_of_direct_absorption_at_1_per_μm_eV": 3.54, "onset_above_band_gap_eV": 1.22, "onset_of_direct_absorption_at_10_per_μm_eV": 4.19, "direct_absorption_at_589_nm_per_μm": 0, "efficiency_of_an_ideal_solar_cell_0.5_μm_thick_by_direct_absorption_percent": 3.3}, "ground_state": {"method": "r²SCAN+rVV10", "program": "dft", "energy_above_hull_meV_per_atom": 5, "magnetic_order": "antiferromagnetic", "kind_of_order_is_decided_in_this_method": false}, "notes_on_the_results": {"notes": ["Every transition is moved up by 1.63 eV, which makes the least direct gap 2.61 eV, as in HSE06. The band gap in HSE06 is 2.32 eV, and without phonons nothing is absorbed between the two.", "The transition across r²SCAN+rVV10's least direct gap is forbidden or nearly so: its Kane energy 2|p|²/m is under 0.01 eV. The first transition at that point whose mean Kane energy is 1 eV or more lies 1.87 eV higher.", "Direct absorption that is under 1 per μm, but can still matter in a thick piece, begins at the least direct gap of 2.61 eV.", "Some polarisation reaches 1 per μm at 2.66 eV, and each has done so by 3.34 eV. But they don't all reach it at once until 3.87 eV. By axis, it is first reached at 2.74 eV along a, 3.34 eV along b and 2.66 eV along c.", "Up to 10 eV, the mean ε₂, smoothed by 0.1 eV, has peaks of 9.3 at 5.6 eV and 9.1 at 6.5 eV.", "The mean index rises by 0.0915 from 656 to 486 nm, for an Abbe number of 16.2, which doesn't count, since the crystal absorbs at or near those wavelengths.", "Sunlight (AM1.5G) offers 8.6 mA/cm² above the band gap of 2.32 eV, of which a film 500 nm thick on a mirror, with no reflection at its front, absorbs 1.8 by direct transitions. With only the radiative loss of a perfect absorber with that gap, a film's efficiency would be 3.3%. That is as uncertain as the absorption near the edge.", "The shift exceeds the gap that it corrects, so the strength of the absorption near the edge is uncertain. Where that absorption is strong, the index is uncertain too, even at long wavelengths. In a magnet one shift for all transitions is crude, and those within an ion's own shell, which colour many such crystals, are missing. r²SCAN+rVV10 misplaces the f levels of Ce, so the transitions from or to them are unreliable.", "The remaining notes are on the crystal's structure and ground state.", "The magnetic order is undecided, since the states that were compared may fill their orbitals differently.", "Beside the open 4f shell of trivalent Ce, the gap in r²SCAN+rVV10 usually opens at the 4f levels, and one of this size was typically a third of HSE06's in our tests."]}, "run_times": {"this_property": ["HSE06 single point with band energies (24 atoms, 12 k-points, bands at 7 k-points, spin-polarised): 18 min on 32 vCPUs (Intel Xeon).", "r²SCAN+rVV10 single point with independent-particle optics (24 atoms, 60 k-points, 183 empty bands, k·p interpolation between the k-points, spin-polarised): 62 min on 32 vCPUs (Intel Xeon).", "r²SCAN+rVV10 single point with independent-particle optics (24 atoms, 60 k-points, 1 k-point for the optics, 105 empty bands, spin-polarised): 3.3 min on 16 vCPUs (Intel Xeon).", "Together these used 44 vCPU-hours."]}}